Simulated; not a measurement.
{"formula": "Cs2CoRhS4", "space_group": "Fddd", "property": "relaxed structure and formation energy", "method": {"name": "r²SCAN+rVV10", "program": "dft"}, "notes": ["A learned potential took the relaxation's first steps, and DFT finished it. No distortion of lower symmetry was looked for, except any that an order of spins or orbitals brings, so the crystal may be unstable against one.", "The hull is built from a list of measured and predicted phases of these elements, in the same method. Most of those were relaxed by a learned potential and then loosely by DFT, which in a few left the potential's cell as it was.", "In our tests the cohesive energies of 22 transition metals missed by 0.4 eV per atom on average, and a compound carries its elements' errors in proportion.", "Our list of phases has no other structure of this formula, so none was compared.", "Its gap is called direct or indirect in the zone of the magnetic cell, which is twice as large as the crystal's primitive cell and folds its bands.", "r²SCAN's large moments can open a gap in a chalcogenide or pnictide of Fe, Co or Ni that is really a metal, as FeSe is, though a real gap may also be over twice as wide.", "r²SCAN+rVV10 can choose the wrong magnetic order, or give one to a crystal that really has none."], "values": {"formation_energy_eV_per_atom": -0.807, "energy_above_hull_meV_per_atom": 95, "cohesive_energy_eV_per_atom": 3.89, "band_gap_eV": 0.3, "gap_is_direct": false, "least_direct_gap_eV": 0.31, "density_g_per_cm3": 4.12, "volume_Å3_per_atom": 28.0, "magnetic_order": "antiferromagnetic", "kind_of_order_is_decided_in_this_method": true, "net_moment_μB_per_formula_unit": 0.0, "dimensions_of_bonding": 3, "is_polar": false, "nearest_neighbours_Å": {"Co–S": 2.2, "Rh–S": 2.25, "Cs–S": 3.52}, "neighbours": {"Cs": "8 S at 3.52 to 3.66 Å", "Co": "4 S at 2.20 Å and 2 Rh at 2.76 Å [CoS₄ tetrahedron, angles 105 to 112°]", "Rh": "4 S at 2.25 Å and 2 Co at 2.76 Å [RhS₄ tetrahedron, angles 102 to 114°]", "S": "1 Co at 2.20 Å, 1 Rh at 2.25 Å (Co–S–Rh 76°) and 4 Cs at 3.52 to 3.66 Å"}, "lowest_mixture_of_other_formulas": [{"formula": "Rh2S3", "space_group": "Pbcn", "share_of_atoms": 0.312, "formation_energy_eV_per_atom": -0.647, "structure_is_from": "the Materials Project"}, {"formula": "Cs2Co3S4", "space_group": "Ibam", "share_of_atoms": 0.281, "formation_energy_eV_per_atom": -0.863, "structure_is_from": "the Materials Project"}, {"formula": "Cs2S2", "space_group": "Pbam", "share_of_atoms": 0.25, "formation_energy_eV_per_atom": -1.16, "structure_is_by_analogy": true}, {"formula": "Cs2CoS2", "space_group": "Ibam", "share_of_atoms": 0.156, "formation_energy_eV_per_atom": -1.07, "structure_is_from": "the Materials Project"}], "energy_above_that_mixture_meV_per_atom": 95}, "structure": {"origin_choice": 2, "cell": {"a": 5.513, "b": 13.747, "c": 23.647}, "sites": [["Cs", "16g", 0.125, 0.125, 0.4462], ["Co", "8a", 0.125, 0.125, 0.125], ["Rh", "8b", 0.125, 0.125, 0.625], ["S", "32h", 0.1168, 0.2851, 0.3227]], "relaxed_in": "r²SCAN+rVV10", "before_relaxation": {"source": "a calculated one from the Alexandria database", "space_group": "Fddd", "origin_choice": 2, "cell": {"a": 5.404, "b": 14.322, "c": 24.283}, "sites": [["Cs", "16g", 0.125, 0.125, 0.4471], ["Co", "8a", 0.125, 0.125, 0.125], ["Rh", "8b", 0.125, 0.125, 0.625], ["S", "32h", 0.11, 0.2875, 0.3239]]}}, "notes_on_the_results": {"notes": ["Through its 4 S, Co shares edges with 2 Rh. Through its 4 S, Rh shares edges with 2 Co. That count leaves out Cs.", "The formation energy is relative to bcc Cs, ferromagnetic fcc Co (lower in r²SCAN+rVV10 than its usual form), fcc Rh and orthorhombic S₈.", "The Cs₂S₂ in the mixture lies 13 meV per atom below a measured form, which is in space group Immm (COD 1529661)."], "on_the_method": {"known_error": "On compounds with a large volume per atom in our tests, it missed measured formation enthalpies by 0.06 eV per atom and volumes by 1.7% on average. Its competing phases and elements may have used any of our builds. Put on one zero, their energies agreed within 0.13 meV per atom in nine of ten, but about one magnetic run in fifty ended in another state."}}, "run_times": {"relaxation_and_ground_state": ["The learned potential PET-OMat, first guess at the structure, which DFT may not use (16 atoms): 9 s on 4 vCPUs (AMD EPYC).", "r²SCAN+rVV10 single point (16 atoms, 20 k-points, spin-polarised): 2.1 min on 4 vCPUs (Intel Xeon).", "r²SCAN+rVV10 relaxation, 2 runs (spin-polarised): 64 s (16 atoms, 160 k-points, 7 steps) and 4.4 min (32 atoms, 24 k-points, 10 steps) on 16 vCPUs (Intel Xeon).", "r²SCAN+rVV10 single point, 12 runs (spin-polarised): from 13 s (16 atoms, 120 k-points) to 1.9 min (32 atoms, 60 k-points) on 16 vCPUs, summing to 7.0 min.", "r²SCAN+rVV10 single point (16 atoms, 45 k-points, light settings): 17 s on 4 vCPUs (Intel Xeon).", "r²SCAN+rVV10 single point with band energies, 3 runs (32 atoms, 40 k-points, spin-polarised): from 83 s (bands at 15 k-points) to 3.0 min (bands at 75 k-points) on 16 vCPUs (Intel Xeon), summing to 6.7 min.", "Together these used 5.3 vCPU-hours."]}}